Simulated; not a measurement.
{"material": "amorphous Bi₃₉Ta₃₇Zr₂₄ oxide", "nominal_atomic_percent": {"Bi": 13.04, "O": 66.56, "Ta": 12.37, "Zr": 8.03}, "how_its_cells_were_made": "The learned potential PET-MAD-S 1.6 cooled 6 melts of about 101 atoms (starting temperature 4200 to 4500 K) at 92 to 99 K/ps, with its pressure corrected to DFT's, to 45% of their starting temperature, and then to 300 K in a few ps. VASP, in r²SCAN+rVV10 without spin, then relaxed each glass's atoms and volume at 0 K. Springs kept the hot anions from pairing. So fast a quench leaves more disorder than a real glass has, and the composition may really crystallise or unmix.", "cell": "Number 6 of 6. One cell's values scatter about the glass's.", "atoms_in_the_cell": {"Bi": 13, "O": 68, "Ta": 13, "Zr": 8}, "structure": {"method": "A learned potential's quench, last relaxed in r²SCAN+rVV10 by our DFT code.", "cubic_cell_side_angstrom": 11.298, "positions_angstrom": {"Bi": [[2.71, 0.76, 9.83], [10.56, 8.42, 2.16], [5.92, 9.07, 7.34], [2.88, 0.51, 2.33], [5.17, 9.2, 0.24], [7.95, 4.0, 9.7], [0.17, 3.33, 9.39], [8.03, 0.02, 1.67], [8.78, 8.77, 9.98], [6.85, 3.79, 2.5], [8.05, 3.58, 5.85], [0.38, 4.4, 4.49], [2.63, 6.28, 1.73]], "O": [[0.62, 6.01, 6.14], [1.33, 10.22, 8.3], [5.93, 4.43, 8.96], [6.01, 1.6, 6.98], [4.41, 2.06, 3.08], [6.22, 6.4, 1.72], [0.19, 0.9, 9.45], [7.07, 1.65, 9.78], [7.23, 5.82, 4.61], [8.99, 3.45, 2.99], [3.6, 6.84, 8.57], [3.85, 9.39, 7.06], [4.5, 5.89, 10.84], [3.24, 4.35, 8.64], [1.45, 7.97, 10.23], [4.95, 7.77, 4.93], [10.21, 1.39, 1.65], [6.12, 4.28, 6.42], [0.7, 5.59, 8.74], [7.49, 8.62, 0.48], [8.48, 4.82, 0.96], [11.0, 10.03, 6.15], [4.05, 2.86, 5.54], [4.52, 2.25, 9.69], [3.3, 4.14, 1.71], [9.84, 7.51, 0.15], [4.03, 10.09, 2.78], [10.68, 4.77, 10.9], [1.85, 2.68, 4.08], [2.02, 8.89, 4.51], [4.83, 4.95, 3.95], [3.94, 1.0, 0.51], [9.85, 7.74, 6.58], [3.33, 0.33, 5.01], [5.71, 8.25, 9.58], [9.3, 11.12, 8.37], [5.96, 6.68, 7.34], [6.74, 2.56, 4.35], [1.68, 7.65, 7.3], [0.3, 1.35, 6.71], [0.19, 4.03, 2.13], [6.77, 0.06, 3.41], [10.04, 2.41, 10.83], [7.29, 6.31, 10.28], [10.84, 7.45, 4.11], [9.53, 5.4, 5.77], [8.19, 0.36, 6.09], [8.38, 2.64, 7.9], [6.56, 10.72, 8.62], [0.57, 6.88, 1.39], [9.81, 10.37, 11.16], [10.36, 7.34, 9.11], [3.17, 1.68, 7.69], [1.86, 2.79, 10.59], [9.15, 5.05, 8.26], [1.26, 0.06, 0.54], [9.15, 10.13, 3.55], [6.23, 11.04, 0.32], [3.72, 9.94, 10.11], [1.95, 5.47, 11.15], [2.14, 5.31, 3.73], [7.66, 8.6, 5.32], [1.65, 3.85, 6.54], [7.22, 1.98, 1.22], [3.72, 5.57, 6.2], [8.8, 7.23, 2.61], [5.42, 3.45, 0.41], [5.77, 10.51, 5.43]], "Ta": [[5.72, 1.65, 11.18], [3.48, 3.71, 3.6], [7.76, 6.68, 0.94], [11.11, 11.14, 7.65], [7.78, 10.4, 4.77], [2.31, 5.65, 7.4], [9.99, 3.47, 1.36], [0.26, 6.57, 10.66], [5.46, 6.35, 9.3], [10.4, 6.18, 7.51], [5.51, 6.04, 5.49], [10.89, 0.59, 11.29], [7.61, 0.82, 8.01]], "Zr": [[2.18, 1.85, 6.02], [5.36, 1.24, 4.92], [0.58, 8.27, 5.69], [3.56, 4.04, 10.81], [4.72, 3.15, 7.64], [8.85, 7.05, 4.76], [3.86, 9.54, 4.78], [2.7, 8.73, 8.78]]}}, "density": {"method": "The volume that VASP's r²SCAN+rVV10 gave after the learned potential's quench.", "known_error": "It was 4% from the measured density (root mean square) in 45 oxide glasses and dense films.", "g_per_cm3": 7.93}, "thermal_conductivity": {"method": "Calculated by the harmonic theory of Allen and Feldman, in r²SCAN+rVV10 without spin, by our plane-wave PAW DFT code. That relaxed the cell's atoms again at its volume, to 0.003 eV/Å, and found its force constants by perturbation theory, at 500 eV and Γ. They were interpolated to 4×4×4 wavevectors, with the long-ranged forces of the Born charges. A mode's diffusivity sums its couplings to the others by the heat flux, and we gave that sum's delta function a Gaussian's standard deviation of 0.97 meV, which is four spacings of the lower half of the modes. The modes have Bose–Einstein statistics, and the structure is frozen at every temperature. Anharmonicity, the long free paths of sound waves, any electrons' heat and a film's interfaces are left out.", "known_error": "It usually reads low, and it failed its check on films. For about 55 bulk oxide glasses at room temperature, it gave a median 0.8 of the measured value, and 0.65 to 1.1 for eight in ten. About a quarter of those were measured as diffusivities, which we multiplied by our own heat capacities. For 19 oxide and nitride films the median was 0.8 too, but that range was 0.5 to 1.6, and it predicted the changes between one laboratory's films no better than assuming none. In–Zn and In–Ga–Zn oxides read 0.45 to 0.75, and no oxide of Hf or Zr could be checked. Other temperatures are nearly unchecked, and the cold values can be much lower still, as Si₃N₄'s was at 100 K.", "cautions": ["Some of these results are doubtful; see the notes after them."], "at_300_k_w_per_m_k": 0.7, "along_x_y_and_z_at_300_k_w_per_m_k": [0.681, 0.719, 0.699], "by_temperature_w_per_m_k": {"100 K": 0.354, "150 K": 0.484, "200 K": 0.581, "250 K": 0.651, "300 K": 0.7, "400 K": 0.76, "500 K": 0.794, "600 K": 0.814}, "notes_on_the_results": {"cautions": ["In this cell, some interpolated modes away from Γ are imaginary, and are left out."]}}, "dielectric_response": {"method": "Perturbation theory in r²SCAN+rVV10 by our DFT code, on a shifted 2×2×2 mesh, with the ions' part from the harmonic modes at Γ. One soft mode can dominate that part in a cell.", "known_error": "These weren't themselves checked against measurements. In 356 oxide cells both constants were a median 2% above those of a method in VASP, whose static constant erred by about 25% against measured oxides. That one was 1.6 to 1.8 times too high for five of nine films with much La or Zr, and only 0.4 to 0.6 of the four highest measured constants, those of Nb₂O₅, SrTa₂O₆, LaLuO₃ and a bismuth borate.", "electronic_dielectric_constant": 4.93, "static_dielectric_constant": 41.1, "mean_born_charges_e": {"Bi": 4.38, "O": -2.63, "Ta": 6.0, "Zr": 5.46}}, "run_times": ["r²SCAN+rVV10 relaxation, perturbation theory with a field and Allen–Feldman sums in our DFT code (102 atoms): 707 s on 16 vCPUs (AMD EPYC)."]}